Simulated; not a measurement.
{"formula": "GdGaO3", "space_group": "Pnma", "property": "lattice thermal conductivity", "of": {"temperature_K": 300}, "method": {"name": "the phonons' Boltzmann equation with three-phonon, four-phonon and isotope scattering but none by spins, and wave-like tunnelling between branches, on forces from r²SCAN", "program": "The DFT code, phono3py 4.13 and FourPhonon 1.3, with our own scripts for the force constants", "known_error": "In our test of r²SCAN near 300 K on 44 crystals that are bonded in three dimensions, it lay typically 13% above single crystals' measured values and 50% above polycrystals', and one in ten was off by a factor of 2. None of those was a metal or a magnet, or held hydrogen."}, "notes": ["The crystal is taken as perfectly ordered, and any mixing of its elements on one kind of site, as in a solid solution, would usually lower the conductivity, and greatly if their masses differ widely.", "The conductivity is a mean over directions, for the perfect lattice as it is at 0 K, whether or not that survives to this temperature.", "The force constants were fitted to the forces in 70 randomly displaced supercells, with Born charges found by perturbation theory with PBEsol, on the crystal as relaxed in that.", "The forces are those of its antiferromagnetic order at 0 K. Heat that the spins carry is left out, and so is their scattering of phonons. In our test at 300 K, MnF₂, MnO and MnTe, and NiO and Fe₂O₃ with a U, came out at 0.7 to 1.4 times their measured conductivities, but Cr₂O₃ at 3.4 times.", "The strongest bonds set the cubic forces' share, which says little of a loosely held atom.", "The carriers' medians are weighted by the heat that each mode carries, and that of the free path needn't be the product of the other two. These medians follow whichever modes still carry the heat, so more scattering can raise them.", "Branches are counted from the lowest at each wavevector.", "The phonons' mesh has 315 wavevectors, and a listed mode's share of the heat is that of all its equivalent wavevectors together. The modes nearest Γ also stand for the longer waves that the mesh misses, so their shares, and those of the lowest frequencies, depend on the mesh.", "Tunnelling between branches is in the conductivity, and is left out of the shares of the heat and of the medians. Tunnelling isn't calculated again for any figure in grains, with one isotope or without four-phonon scattering.", "The grains' walls are taken to scatter every phonon.", "The heat capacity and the diffusivity too are the vibrations' alone.", "Wavevectors q are in the reciprocal axes of the conventional cell.", "The remaining notes are on the crystal's structure and ground state.", "The gap in r²SCAN is typically 20 to 30% too narrow, by our tests.", "r²SCAN can choose the wrong magnetic order, or give one to a crystal that really has none."], "caution": "The crystal's structure or ground state is in some doubt; see the notes after the results.", "values": {"conductivity_W_per_m_K": 6.9, "conductivity_by_axis_W_per_m_K": {"a": 6.0, "b": 7.3, "c": 7.3}, "isotopically_pure_conductivity_W_per_m_K": 6.9, "conductivity_in_100_nm_grains_W_per_m_K": 4.4, "lattice_thermal_diffusivity_mm2_per_s": 2.3, "isochoric_heat_capacity_MJ_per_m3_K": 2.93, "heat_carriers": {"median_free_path_nm": 60, "median_speed_km_per_s": 2.9, "median_lifetime_ps": 16, "percent_of_heat_capacity_that_carries_half_the_heat": 0.5}, "frequency_below_which_heat_is_carried_cm-1": {"50%": 64, "90%": 213}, "percent_of_heat_by_frequency_cm-1": {"0 to 50": 36, "50 to 100": 42, "100 to 150": 6, "150 to 200": 5, "200 to 250": 4, "250 to 300": 2, "300 to 350": 1, "350 to 400": 1, "over 400": 4}, "percent_of_heat_by_branch": {"1": 19, "2": 27, "3": 29, "4": 2, "5": 1, "6": 1, "7 to 60": 21}, "modes_that_carry_the_most_heat": [{"branch": 3, "at": "q = (0, 0, 1/9)", "equivalent_wavevectors": 2, "frequency_cm-1": 43, "speed_km_per_s": 6.0, "lifetime_ps": 73, "percent_of_heat": 7.0}, {"branch": 3, "at": "q = (0, 1/5, 1/9)", "equivalent_wavevectors": 4, "frequency_cm-1": 68, "speed_km_per_s": 5.5, "lifetime_ps": 20, "percent_of_heat": 3.5}, {"branch": 3, "at": "q = (1/7, 1/5, 0)", "equivalent_wavevectors": 4, "frequency_cm-1": 75, "speed_km_per_s": 5.3, "lifetime_ps": 19, "percent_of_heat": 3.2}, {"branch": 3, "at": "q = (1/7, 1/5, 1/9)", "equivalent_wavevectors": 8, "frequency_cm-1": 84, "speed_km_per_s": 4.8, "lifetime_ps": 13, "percent_of_heat": 3.1}, {"branch": 3, "at": "q = (0, 1/5, 0)", "equivalent_wavevectors": 2, "frequency_cm-1": 52, "speed_km_per_s": 5.6, "lifetime_ps": 26, "percent_of_heat": 3.0}, {"branch": 2, "at": "q = (1/7, 0, 0)", "equivalent_wavevectors": 2, "frequency_cm-1": 33, "speed_km_per_s": 3.7, "lifetime_ps": 53, "percent_of_heat": 2.7}, {"branch": 3, "at": "q = (1/7, 0, 0)", "equivalent_wavevectors": 2, "frequency_cm-1": 49, "speed_km_per_s": 5.1, "lifetime_ps": 28, "percent_of_heat": 2.7}, {"branch": 3, "at": "q = (1/7, 0, 1/9)", "equivalent_wavevectors": 4, "frequency_cm-1": 65, "speed_km_per_s": 5.4, "lifetime_ps": 15, "percent_of_heat": 2.6}], "heat_capacity_weighted_anharmonic_linewidth_percent_of_frequency": 2.3, "cubic_forces_at_classical_thermal_displacements_percent_of_harmonic": 14, "four_phonon_percent_of_heat_carrying_phonons_scattering": 5, "tunnelling_percent_of_conductivity": 7}, "structure": {"cell": {"a": 5.539, "b": 7.613, "c": 5.322}, "sites": [["Gd", "4c", 0.0604, 0.25, 0.4845], ["Ga", "4a", 0, 0, 0], ["O", "4c", 0.4715, 0.25, 0.5965], ["O", "8d", 0.2009, 0.5502, 0.7005]], "relaxed_in": "r²SCAN", "starting_structure": "a calculated one from the Materials Project"}, "ground_state": {"method": "r²SCAN", "program": "dft", "energy_above_hull_meV_per_atom": 24, "magnetic_order": "antiferromagnetic"}, "notes_on_the_results": {"notes": ["The conductivity would be 5% higher without four-phonon scattering, and unchanged in the relaxation-time approximation.", "Our own correction for the longest sound waves, which phono3py's mesh samples poorly, gives 16% of the conductivity.", "A separate calculation of its harmonic spectrum, by frozen waves, found no imaginary mode at its own wavevectors.", "The remaining notes are on the crystal's structure and ground state.", "Learned potentials relaxed some other structures of this formula and put them higher, and DFT didn't calculate them, so one may still be lower."]}, "run_times": {"this_property": ["Drawing of randomly displaced supercells: 2 s on 4 vCPUs (AMD EPYC).", "r²SCAN single point, 74 runs (spin-polarised): from 42 s (60 atoms, 6 k-points) to 10 min (100 atoms, 4 k-points) on 16 vCPUs, summing to 2.9 h.", "PBEsol single point (20 atoms, 36 k-points, spin-polarised): 36 s on 4 vCPUs (Intel Xeon).", "PBEsol single point (20 atoms, 200 k-points, spin-polarised): 32 s on 16 vCPUs (Intel Xeon).", "PBEsol relaxation (20 atoms, 36 k-points, spin-polarised, 6 steps): 3.6 min on 4 vCPUs (AMD EPYC).", "PBEsol single point with band energies, 4 runs (20 atoms, 200 k-points, spin-polarised): from 21 s (bands at 27 k-points) to 60 s (bands at 10 k-points) on 16 vCPUs (AMD EPYC), summing to 2.9 min.", "PBEsol DFPT permittivity and Born charges with their ground state (20 atoms, 54 k-points, 192-point k-mesh for the field's response in a reduced basis, spin-polarised): 2.0 min on 16 vCPUs (AMD EPYC).", "phono3py and FourPhonon, phonon Boltzmann transport with three-phonon scattering and randomly sampled four-phonon processes, after a fit of force constants to given forces (20 atoms, 315 three-phonon q-points): 5.2 min on 16 vCPUs (Intel Xeon).", "Together these used 50 vCPU-hours."]}}